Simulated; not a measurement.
{"formula": "Au3InGaSb", "space_group": "P2_1/m", "property": "plasma frequency and Fermi velocity", "method": {"name": "r²SCAN", "program": "The DFT code and BoltzTraP2 26.3.1", "known_error": "In our tests on 28 metals, its plasma frequencies missed the measured ones by 13% in the median and were mostly too high, most of all in the magnets Fe and FeSn, at 1.7 and 2.6 times the measured."}, "notes": ["BoltzTraP2 interpolated the bands from 4641 irreducible k-points. The sums over the Fermi surface are at 300 K, without spin–orbit coupling. The plasma frequency is Drude's, unscreened. All electrons are taken to have one mean free path λ, which isn't calculated. Correlations that make electrons heavier are left out."], "structure": {"cell": {"a": 7.828, "b": 3.892, "c": 8.144, "beta": 94.62}, "sites": [["Au", "2e", 0.1006, 0.25, 0.2071], ["Au", "2e", 0.3824, 0.25, 0.9306], ["Au", "2e", 0.7361, 0.25, 0.5519], ["In", "2e", 0.4714, 0.25, 0.297], ["Ga", "2e", 0.8287, 0.25, 0.9965], ["Sb", "2e", 0.1368, 0.25, 0.6634]], "relaxed_in": "r²SCAN", "starting_structure": "a calculated one from the Alexandria database"}, "values": {"plasma_frequency_eV": 5.97, "rms_fermi_velocity_1e5_m_per_s": 9.07, "resistivity_times_mean_free_path_1e-16_ohm_m2": 13.3, "lowest_plasma_frequency_eV": 4.61, "highest_plasma_frequency_eV": 6.85, "resistivity_times_mean_free_path_along_best_axis_1e-16_ohm_m2": 10.6, "resistivity_times_mean_free_path_along_worst_axis_1e-16_ohm_m2": 20.4}, "ground_state": {"method": "r²SCAN", "program": "dft", "energy_above_hull_meV_per_atom": 57, "magnetic_order": "none"}, "notes_on_the_results": {"notes": ["The plasma frequency is 6.85 eV along b, 6.21 at 4° from [10−1] and 4.61 at 6° from [101], with a root mean square of 5.97. On their own k-mesh, these sums have 0.34 states per eV and atom at the Fermi level.", "The resistivity times λ is 10.6 × 10⁻¹⁶ Ω m² along b, 12.1 at 8° from [10−1] and 20.4 at 10° from [101], with a harmonic mean of 13.3."]}, "run_times": {"this_property": ["r²SCAN single point with band energies, 14 runs (12 atoms, 180 k-points): from 18 s (bands at 88 k-points) to 69 s (bands at 822 k-points) on 16 vCPUs, summing to 8.5 min.", "BoltzTraP2, band interpolation and Boltzmann transport, 4 runs (12 atoms, 8 bands): from 7 s (88 irreducible k-points) to 32 s (1,644 irreducible k-points) on 4 vCPUs (AMD EPYC), summing to 66 s.", "BoltzTraP2, band interpolation and Boltzmann transport (12 atoms, 8 bands, 4,641 irreducible k-points): 1.8 min on 32 vCPUs (AMD EPYC).", "Together these used 3.3 vCPU-hours."]}}